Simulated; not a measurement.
{"formula": "PtAl3", "space_group": "Cmcm", "property": "Bader charges", "method": {"name": "r²SCAN, with Bader's analysis of the density", "program": "our DFT code", "known_error": "In our tests on over 100 crystals, our DFT code's and VASP's mean charges of an element differed by 0.01 e in the median, and by about 0.3 e at most, in perchlorates, where our DFT code's match a calculation with all the electrons."}, "notes": ["Sites are numbered by element in the order of the structure's list, and are given only where an element's atoms differ by 0.05 e or more.", "A Bader charge is not an oxidation state: in a salt it's usually smaller, and in an alloy it also counts how the atoms share the space.", "Our own script averages the atoms' charges, and gives any maximum of the density on a bond between two like atoms of a non-metal or metalloid to those atoms.", "Electrons between the atoms, as in an electride, count as an atom's unless the density has a maximum there.", "The values leave out spin–orbit coupling."], "caution": "The crystal's structure or ground state is in some doubt; see the notes after the results.", "structure": {"cell": {"a": 3.801, "b": 8.793, "c": 7.803}, "sites": [["Pt", "4c", 0, 0.2215, 0.25], ["Al", "4c", 0, 0.9335, 0.25], ["Al", "8f", 0, 0.3579, 0.5462]], "relaxed_in": "r²SCAN", "starting_structure": "a calculated one from the Open Quantum Materials Database"}, "values": {"mean_charges_e": {"Pt": -4.45, "Al": 1.48}, "charges_of_unlike_sites_e": {"Al1": 1.7, "Al2": 1.38}, "mean_basin_volumes_Å3": {"Pt": 36.5, "Al": 9.6}}, "ground_state": {"method": "r²SCAN", "program": "our DFT code", "energy_above_hull_meV_per_atom": 57, "magnetic_order": "none"}, "notes_on_the_results": {"notes": ["The remaining notes are on the crystal's structure and ground state.", "Another structure of this formula, one built by analogy with a form of NiAl₃, in space group Pnma, lies 22 meV per atom below the crystal."]}, "run_times": {"this_property": ["Our DFT code, r²SCAN single point with Bader charges (8 atoms, 800 k-points): 30 s on 4 vCPUs (Intel Xeon)."]}}